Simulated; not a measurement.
{"formula": "YBi2O4I", "space_group": "P4/mmm", "property": "refractive index and optical absorption", "method": {"name": "r²SCAN by independent particles, moved to HSE06's gap, without excitons, local fields, phonons or spin–orbit coupling", "program": "dft", "known_error": "In our tests on 54 crystals with direct gaps over 1.2 eV, it missed the refractive index measured below the gap by 3% on average, while Abbe numbers were about a quarter too high, and absorption near the edge was often only half the measured."}, "notes": ["If p, d or f levels of Bi and I form a band edge, spin–orbit coupling mixes them, which can shrink the spread between polarisations.", "The onsets share the error of HSE06's gap. In our tests on 56 compounds of Tl, Pb or Bi, HSE06 without spin–orbit coupling missed the measured gap by 0.5 eV on average, and was usually too wide.", "The remaining notes are on the crystal's structure and ground state.", "The gap in r²SCAN is typically 20 to 30% too narrow, by our tests.", "With spin–orbit coupling a gap in r²SCAN is usually too narrow, so it needn't be nearer the real one than the gap without."], "caution": "Some of these results are doubtful; see the notes after them.", "structure": {"cell": {"a": 3.91, "c": 9.681}, "sites": [["Y", "1a", 0, 0, 0], ["Bi", "2h", 0.5, 0.5, 0.2545], ["O", "4i", 0, 0.5, 0.1418], ["I", "1b", 0, 0, 0.5]], "relaxed_in": "r²SCAN", "starting_structure": "a measured one from the Crystallography Open Database"}, "values": {"refractive_index_at_long_wavelengths": 2.41, "electronic_permittivity": 5.81, "refractive_index_at_589_nm": 2.56, "refractive_index_at_589_nm_by_polarisation": {"across c": 2.59, "along c": 2.48}, "birefringence_at_long_wavelengths": 0.091, "birefringence_at_589_nm": 0.116, "abbe_number": null, "onset_of_direct_absorption_at_1_per_μm_eV": 2.7, "onset_above_band_gap_eV": 0.53, "onset_of_direct_absorption_at_10_per_μm_eV": 3.57, "direct_absorption_at_589_nm_per_μm": 0, "efficiency_of_an_ideal_solar_cell_0.5_μm_thick_by_direct_absorption_percent": 6.5}, "ground_state": {"method": "r²SCAN", "program": "dft", "energy_above_hull_meV_per_atom": 0, "magnetic_order": "none"}, "notes_on_the_results": {"notes": ["Every transition is moved up by 0.44 eV, which makes the least direct gap 2.68 eV, as in HSE06. The band gap in HSE06 is 2.17 eV, and without phonons nothing is absorbed between the two.", "The transition across r²SCAN's least direct gap, at Γ, is allowed: its Kane energy 2|p|²/m is 4.73 eV, as a mean over polarisations (7.1 across c and 0.00 along c). That is summed over the 2 transitions within about 0.03 eV of the lowest.", "Some polarisation reaches 1 per μm at 2.69 eV, and at 2.97 eV all of them do, a spread of 0.28 eV. By axis, it is first reached at 2.69 eV across c and 2.97 eV along c.", "Up to 10 eV, the mean ε₂, smoothed, has peaks of 11 at 6.2 eV and 5.2 at 8.1 eV.", "The mean index rises by 0.1453 from 656 to 486 nm, for an Abbe number of 10.7, which doesn't count, since the crystal absorbs at or near those wavelengths.", "Sunlight (AM1.5G) offers 11.1 mA/cm² above the band gap of 2.17 eV, of which a film 500 nm thick on a mirror, with no reflection at its front, absorbs 3.8 by direct transitions. With only the radiative loss of a perfect absorber with that gap, a film's efficiency would be 6.5%. With so indirect a gap a real film also absorbs with a phonon's help, as silicon does, and could be far more efficient.", "Spin–orbit coupling, which is left out, narrows the least direct gap by 0.71 eV, and may move the onsets by as much. The absorption at 589 nm could then be much stronger. A solar cell's efficiency could be far from this one."]}, "run_times": {"this_property": ["HSE06 single point with band energies (8 atoms, 64 k-points, bands at 1 k-point): 11 s on 16 vCPUs (AMD EPYC).", "r²SCAN single point with independent-particle optics, 2 runs (8 atoms, 100 k-points): 7 s (1 k-point for the optics, 19 empty bands) and 82 s (35 empty bands) on 4 vCPUs (AMD EPYC).", "Together these used 8.9 vCPU-minutes."]}}